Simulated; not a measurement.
{"formula": "YMg2Ag2", "space_group": "I4/mmm", "property": "relaxed structure and formation energy", "method": {"name": "r²SCAN", "program": "dft", "known_error": "On alloys and other crystals with few anions or none in our tests, it missed measured formation enthalpies by 0.05 eV per atom and volumes by 1.5% on average. Its competing phases and elements may have used any of our builds. Put on one zero, their energies agreed within 0.13 meV per atom in nine of ten, but about one magnetic run in fifty ended in another state."}, "notes": ["A learned potential took the relaxation's first steps, and DFT finished it. No distortion of lower symmetry was looked for, except any that an order of spins or orbitals brings, so the crystal may be unstable against one.", "The hull is built from a list of measured and predicted phases of these elements, in the same method. Most of those were relaxed by a learned potential and then loosely by DFT, which in a few left the potential's cell as it was.", "In our tests the cohesive energies of 22 transition metals missed by 0.4 eV per atom on average, and a compound carries its elements' errors in proportion.", "The states at the Fermi level are averaged over about 0.1 eV.", "The formation energy is relative to hcp Y (ferromagnetic in r²SCAN, unlike the real metal; the moments lower that metal by about 40 meV per Y atom), hcp Mg and fcc Ag.", "Our list of phases has no other structure of this formula, so none was compared."], "caution": "Some of these results are doubtful; see the notes after them.", "values": {"formation_energy_eV_per_atom": -0.197, "energy_above_hull_meV_per_atom": 58, "cohesive_energy_eV_per_atom": 2.85, "band_gap_eV": 0.0, "states_at_fermi_level_per_eV_per_atom": 0.56, "unenhanced_sommerfeld_coefficient_mJ_per_K2_per_mol_of_atoms": 1.33, "density_g_per_cm3": 5.3, "volume_Å3_per_atom": 22.15, "magnetic_order": "none", "dimensions_of_bonding": 3, "is_polar": false, "nearest_neighbours_Å": {"Ag–Ag": 2.68, "Mg–Ag": 2.78, "Y–Ag": 3.24}, "neighbours": {"Y": "8 Ag at 3.24 Å and 8 Mg at 3.80 Å", "Mg": "4 Ag at 2.78 Å, 4 Mg at 2.95 Å and 4 Y at 3.80 Å", "Ag": "1 Ag at 2.68 Å, 4 Mg at 2.78 Å and 4 Y at 3.24 Å"}, "lowest_mixture_of_other_formulas": [{"formula": "YMgAg", "space_group": "P-62m", "share_of_atoms": 0.6, "formation_energy_eV_per_atom": -0.284, "structure_is_from": "the Materials Project"}, {"formula": "MgAg", "space_group": "Pm-3m", "share_of_atoms": 0.4, "formation_energy_eV_per_atom": -0.211, "structure_is_from": "the Materials Project"}], "energy_above_that_mixture_meV_per_atom": 58}, "structure": {"cell": {"a": 4.176, "c": 12.698}, "sites": [["Y", "2a", 0, 0, 0], ["Mg", "4d", 0, 0.5, 0.25], ["Ag", "4e", 0, 0, 0.3944]], "relaxed_in": "r²SCAN", "before_relaxation": {"source": "a calculated one from the Open Quantum Materials Database", "space_group": "I4/mmm", "cell": {"a": 4.173, "c": 12.718}, "sites": [["Y", "2a", 0, 0, 0], ["Mg", "4d", 0, 0.5, 0.25], ["Ag", "4e", 0, 0, 0.3936]]}}, "notes_on_the_results": {"notes": ["In a separate calculation of its elastic constants at 0 K, a strain lowered the structure's energy, so it came out mechanically unstable. These values are for it undistorted.", "No lower state came from starting with parallel or opposed spins."]}, "run_times": {"relaxation_and_ground_state": ["The learned potential PET-MAD, first guess at the structure, which DFT may not use (5 atoms): 10 s on 4 vCPUs (AMD EPYC).", "r²SCAN single point, 8 runs: from 6 s (5 atoms, 288 k-points, light settings) to 18 s (10 atoms, 144 k-points, spin-polarised, light settings) on 4 vCPUs, summing to 82 s.", "r²SCAN single point (10 atoms, 144 k-points, spin-polarised, light settings): 9 s on 16 vCPUs (Intel Xeon).", "r²SCAN relaxation (5 atoms, 400 k-points, 5 steps): 14 s on 4 vCPUs (AMD EPYC).", "r²SCAN single point with band energies (5 atoms, 400 k-points, bands at 184 k-points): 15 s on 4 vCPUs (AMD EPYC).", "Together these used 10 vCPU-minutes."]}}